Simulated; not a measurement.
{"series": "F in place of O, in a stack of monoclinic HfO₂(001) between TaC(001) electrodes, by its depth", "what_changes": "its depth", "about": "These values are gathered from the members' own records, and the series may have further members that aren't given here. A pair of members is compared in the methods that have both. The methods disagree on it if two put it in opposite orders, each by more than any stated margin, and it's otherwise too close to tell if one is within that margin. Signs are counted likewise. A percentage is null where the mean size is within the margin. Agreement between methods doesn't show that they're right.", "quantities": [{"quantity": "the formation energy at the electrode's Fermi level, with atoms from their elements, in eV", "methods_and_checks": ["Plane-wave PAW DFT, with waves that fade out about a cutoff of 510 eV and end at 561, a shifted 2×2×1 k-mesh and 0.2 eV of Gaussian smearing, extrapolated to none. The meta-GGA r²SCAN relaxed all the atoms, and so did the screened hybrid HSE06 for a defect that was put over 3.5 Å into the oxide. The other values, with the meta-GGA LAK's and the GGA PBEsol's, are single points on r²SCAN's structures. Each functional's last run had a search for lower electronic states, and a free spin unless a note says otherwise. A hybrid gives the oxide the widest gap of these, and is the least suited to the metal. Against 10 measured barriers for electrons, in stacks with stoichiometric interfaces, HSE06 was 1.34 eV off on average (42% of their size), mostly too low. That failed our check, as it did no better between like cases than predicting no change. Against 8 measured barriers for electrons, in stacks with oxidised interfaces, HSE06 was 0.80 eV off on average (25% of their size), mostly too low. That failed our check, as it did no better between like cases than predicting no change. A defect's shift of the barrier had the measured sign in 9 of 9 cases in HSE06, as a median over sites, though 7 of those medians were under 0.1 eV. No formation energy or size of a shift was checked. The cell is neutral, so any charge on the defect comes from the electrodes, whose Fermi level sets it. Every value is for this cell's 7.5 × 10¹³ defects per cm², with no correction to a lone defect. Inside the oxide that density favours smaller charges, lowers a positive defect's levels and raises a negative one's. No value has vibrations or temperature. The electrode has drawn O outwards, so that the oxide's outer layers are rebuilt and have O vacancies of their own. "], "members": [{"member": "2.1 Å from the electrode's outer plane at interface 1, where O133 had two Hf and one Ta", "note": "It's only metastable here: a relaxation in which the atom left this region gave a lower formation energy, of about 0.21 eV in r²SCAN. The barrier's shift is this form's, and not the defect's in general. In r²SCAN another form, in which no atom has left its site, is 0.02 eV higher, and at this cell's density shifts it by −0.04 eV instead of +0.38. So the bands' shifts may include about that much of the stack's own rearrangement.", "HSE06": 0.34, "LAK": 0.14, "r²SCAN": 0.34, "PBEsol": 0.51}, {"member": "8.9 Å from the electrode's outer plane at interface 1, in the monoclinic HfO₂, where O214 had three Hf", "note": "Its charge state is +1 in HSE06, LAK and r²SCAN.", "HSE06": 1.04, "LAK": 1.18, "r²SCAN": 1.07}], "agreement": {"margin": 0.05, "all methods": {"on_each_member's_sign": {"agree": 2, "disagree": 0}, "on_each_pair's_order": {"agree": 1, "disagree": 0}}, "LAK against HSE06": {"on_each_member's_sign": {"agree": 2, "disagree": 0}, "on_each_pair's_order": {"agree": 1, "disagree": 0}, "mean_difference": -0.03, "mean_absolute_difference_as_percent_of_the_mean_size": 24.6, "mean_absolute_difference_in_changes_between_members_as_percent_of_their_mean_size": 48.6}, "r²SCAN against HSE06": {"on_each_member's_sign": {"agree": 2, "disagree": 0}, "on_each_pair's_order": {"agree": 1, "disagree": 0}, "mean_difference": 0.015, "mean_absolute_difference_as_percent_of_the_mean_size": 2.2, "mean_absolute_difference_in_changes_between_members_as_percent_of_their_mean_size": 4.3}}}]}